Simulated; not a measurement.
{"formula": "C13H16N2S", "space_group": "P-1", "property": "Bader charges", "method": {"name": "r²SCAN+rVV10, with Bader's analysis of the density", "program": "our DFT code", "known_error": "In our tests on over 100 crystals, our DFT code's and VASP's mean charges of an element differed by 0.01 e in the median, and by about 0.3 e at most, in perchlorates, where our DFT code's match a calculation with all the electrons."}, "notes": ["Sites are numbered by element in the order of the structure's list, and are given only where an element's atoms differ by 0.05 e or more.", "A Bader charge is not an oxidation state: in a salt it's usually smaller, and in an alloy it also counts how the atoms share the space.", "Our own script averages the atoms' charges, and gives any maximum of the density on a bond between two like atoms of a non-metal or metalloid to those atoms.", "The remaining notes are on the crystal's structure and ground state.", "In a crystal of molecules, the gap in r²SCAN+rVV10 was typically 35 to 45% narrower than by G₀W₀ in our tests."], "structure": {"cell": {"a": 8.296, "b": 8.566, "c": 10.02, "alpha": 109.97, "beta": 102.89, "gamma": 107.19}, "sites": [["C", "2i", 0.0441, 0.4563, 0.2437], ["C", "2i", 0.0554, 0.4691, 0.8149], ["C", "2i", 0.1007, 0.1923, 0.8021], ["C", "2i", 0.127, 0.1578, 0.9291], ["C", "2i", 0.1889, 0.1448, 0.7021], ["C", "2i", 0.1972, 0.8255, 0.3144], ["C", "2i", 0.2316, 0.5639, 0.3597], ["C", "2i", 0.242, 0.0733, 0.9561], ["C", "2i", 0.2427, 0.577, 0.9305], ["C", "2i", 0.2333, 0.5828, 0.518], ["C", "2i", 0.3033, 0.0599, 0.7292], ["C", "2i", 0.3293, 0.0235, 0.8555], ["C", "2i", 0.3618, 0.4795, 0.3162], ["H", "2i", 0.0142, 0.6886, 0.79], ["H", "2i", 0.0567, 0.1964, 1.0053], ["H", "2i", 0.1432, 0.6459, 0.551], ["H", "2i", 0.1664, 0.1709, 0.6024], ["H", "2i", 0.1881, 0.4487, 0.5171], ["H", "2i", 0.2521, 0.5594, 0.0346], ["H", "2i", 0.2622, 0.0469, 0.056], ["H", "2i", 0.2793, 0.7205, 0.9593], ["H", "2i", 0.3423, 0.5368, 0.8892], ["H", "2i", 0.3193, 0.3435, 0.3109], ["H", "2i", 0.372, 0.0211, 0.6515], ["H", "2i", 0.365, 0.4691, 0.2053], ["H", "2i", 0.3698, 0.6665, 0.603], ["H", "2i", 0.418, 0.9558, 0.8742], ["H", "2i", 0.4279, 0.8282, 0.4328], ["H", "2i", 0.4983, 0.5633, 0.4009], ["N", "2i", 0.0179, 0.7206, 0.2282], ["N", "2i", 0.2964, 0.7454, 0.3634], ["S", "2i", 0.293, 0.0478, 0.3536]], "relaxed_in": "r²SCAN+rVV10", "starting_structure": "a measured one from the Crystallography Open Database"}, "values": {"mean_charges_e": {"C": 0.13, "H": 0.07, "N": -1.3, "S": -0.11}, "charges_of_unlike_sites_e": {"C1": -0.01, "C2": 0.3, "C3": 0.34, "C4": -0.02, "C5": -0.03, "C6": 0.82, "C7": 0.42, "C8": -0.05, "C9": 0.0, "C10": -0.03, "C11": -0.03, "C12": -0.05, "C13": -0.03, "H1": 0.06, "H2": 0.07, "H3": 0.02, "H4": 0.08, "H5": 0.01, "H6": 0.04, "H7": 0.07, "H8": 0.04, "H9": 0.04, "H10": 0.03, "H11": 0.07, "H12": 0.01, "H13": 0.02, "H14": 0.04, "H15": 0.46, "H16": 0.02}, "mean_basin_volumes_Å3": {"C": 10.1, "H": 6.6, "N": 12.1, "S": 31.0}}, "ground_state": {"method": "r²SCAN+rVV10", "program": "our DFT code", "energy_above_hull_meV_per_atom": 151, "magnetic_order": "none"}, "notes_on_the_results": {"notes": ["The basins leave out 2% of the cell, where the density is under 0.001 electrons per bohr³.", "The remaining notes are on the crystal's structure and ground state.", "Its volume ends 7% smaller than in the measured structure from which it began. The calculation leaves out thermal and zero-point expansion."]}, "run_times": {"this_property": ["Our DFT code, r²SCAN+rVV10 single point with Bader charges (64 atoms, 80 k-points): 33 s on 16 vCPUs (AMD EPYC)."]}}